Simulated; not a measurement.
{"what": "the Si 2p, Ge 2p and O 1s XPS lines at a defect", "defect": "a vacancy of Si", "place": "3.3 Å into the Si₀.₇₅Ge₀.₂₅ from interface 2, strained Si₀.₇₅Ge₀.₂₅(001) under SiO₂", "stack": "SiO₂ on strained Si₀.₇₅Ge₀.₂₅(001)", "series": ["XPS lines: the Si vacancy in a stack of SiO₂ on strained Si₀.₇₅Ge₀.₂₅(001), by its depth at interface 2, strained Si₀.₇₅Ge₀.₂₅(001) under SiO₂"], "model": "The clean cell has 208 atoms and is 10.9 × 10.9 Å in the plane. It repeats 18 Å of Si₀.₇₅Ge₀.₂₅ and 12 Å of amorphous SiO₂, with no vacuum. In the plane the Si₀.₇₅Ge₀.₂₅ has r²SCAN's lattice constant of Si (a = 5.444 Å). The alloy is ordered, but its atoms that bond to the film's anions are all Si, and so are those that bear H. Its band edges are those of a 16-atom cell of another order, which in r²SCAN lay within 0.06 eV (about 10% of the gap) of the mean of six random 64-atom ones. The film is one small, fully bonded network of about 2.2 g/cm³, which stands in for the glass. The channel's atoms with one, two and three bonds to O number 2, 5 and 2 at interface 1, and 2, 5 and 0 at interface 2. The cell has the bonds of a model of SiO₂ on Si(001). That is one of 48 networks that were annealed by switching bonds under a model of springs, with six H atoms on chosen sorts of site. The learned potential PET-MAD relaxed the lowest, and r²SCAN chose among eight for a low energy, a clean gap, a small field in the channel and a usual density. The cell was aged until 47 anneals and pushes with PET-MAD proposed nothing that r²SCAN put 0.01 eV lower. r²SCAN then relaxed its atoms and its period. A real interface has many local structures, and this is only one. The disorder of so small a cell leaves a built-in field of about 0.5 V/nm in the film, in HSE06, which shifts its levels with depth. The alloy's order has two planes of pure Si and two of half Ge in turn, which a trend with depth will follow. The three planes beside interface 2 have no Ge.", "method": "XPS binding energies by ΔSCF in VASP 6.6.1, with plane waves to 420 eV and PAW potentials, in the screened hybrid HSE06, the meta-GGA r²SCAN and the GGA PBEsol, each self-consistent. A binding energy is the total energy with one core electron taken from one atom, less the ground state's, with the atoms held. The valence electrons relax about the hole. The hole is spherical and has no spin, and the other core electrons are frozen, so there are no multiplets, spin–orbit splittings, satellites or widths. The structures were relaxed beforehand in our DFT code's HSE06. The runs have the one k-point (¼, ¼, ¼). The electron leaves the cell, and the hole's periodic images are removed by this study's own solution of Komsa and Pasquarello's model, with the layers' calculated optical permittivities. That leaves a lone hole at its nearest interface, with the thick layer on each side going on for ever, and with any layer of under 8.5 Å between them as it is. No layer has free carriers. The defect has the lowest form that a search found near its site, from starts that were built by rule or proposed by learned potentials. It's named as it was built, and its bonds show what it became. Only a few of the added and near atoms have a hole. Most near ones were picked for a bond to an added atom or for the largest change of their potential in our DFT code, so they aren't typical. Each charge has the spin that a search for lower electronic states found in our DFT code, and keeps it with the hole. Of the charges that stayed at the defect, those given are up to three that HSE06 has lowest as the Fermi level crosses the gap of Si₀.₇₅Ge₀.₂₅, with the one at its top, and the neutral one of a bare O vacancy. None under −4 was tried, and those over +4 only for some impurities and added protons. The defect's own images are removed by that model too, with static permittivities, and its cell is lined up with the clean stack at the far atoms. The PAW files are Ge_d_GW, H, O and Si_GW. VASP's warning from BRMIX comes once, as a charged cell's run starts from neutral atoms' densities, and is harmless there. Where mixing didn't settle, a run went on by direct minimisation, and any error from FEXCP is that first try's.", "known_errors": "Against measurements, this study's HSE06 values (r²SCAN's at metals) were off on average by 0.32 eV (28.4%) in 55 shifts of atoms at interfaces or defects (with the right sign in 50 of the 51 of 0.3 eV or more), 0.33 eV (12.1%) in 16 shifts between layers (with the right sign in 16 of the 16 of 0.3 eV or more) and 0.42 eV (42% of a typical shift of 1 eV) in 38 lines counted from another element's or from a metal's Fermi level. Our marks are 25% with nine right signs in ten for each of the first two groups, and 0.5 eV for the third. By those, the first misses. Without GeO₂'s values, whose miss led us to change Ge's PAW file, the first group was 0.29 eV (26.6%) off, and the first misses. 49 more measured values have no calculated one. A measured peak's assignment to a bonding is itself often inferred, and some were measured on another shell, as Ga's and Ge's 3d. Of the shifts in the first two groups, Si's 36 were 0.20 eV (10.8%) off; Ge's 5 were 0.70 eV (39%) off, too small; O's 12 were 0.50 eV (32.1%) off. As a test of the frozen core, HSE06's shifts between gas molecules were set against all-electron ΔSCF in PySCF: Si 2p was, on average over 5 shifts, 0.26 eV (12%) too large; Ge 2p was, on average over 4 shifts, 0.04 eV (1%) too large; O 1s was, on average over 15 shifts, 0.02 eV (1%) off. In r²SCAN, a cell of twice the area moved six shifts in three clean stacks by up to 0.04 eV (4% of a shift of 1 eV), and a 4 × 4 mesh of k-points by up to 0.01. A shift between two layers includes this model's interface dipole. Its error can only be judged from the band offsets, which have the functional's own error too. Over this study's defects the size checks average 0.02, 0.03 and 0.07 eV at charges 0, ±1 and ±2 (about 9, 3 and 6% of the initial-state changes), though far-reaching forms have none. At ±3 and ±4, where few have one, the correction for the defect's images averages 0.4 eV (25%). No higher charge has one, so those are the least sure. ", "notes": ["With the defect in charge −1, the defect has rebonded, and left the site at which it was built; Si10 has moved onto the site of Si19; the stack's own bond Si1–H111 has broken.", "An unpaired electron splits the lines of the atoms that it lies on, and the values are of the mean."], "conventions": "A shift is positive where the binding energy is higher, and counts from a layer's mean line in the clean stack: Si 2p and Ge 2p from that of the Si₀.₇₅Ge₀.₂₅ and O 1s from that of the amorphous SiO₂. A mean line is that of the layer's regular inner atoms, with their mean initial state and the mean screening of up to three of them. A shift's initial-state part is that of the core's Kohn–Sham level in the ground state, and its final-state part is the rest, which comes from how the hole is screened. Each binding energy is calculated as a difference from the same line in a gas, and put on an absolute scale by the measured Si 2p at 107.3 eV in SiH₄ (as given in Ozaki, arXiv:1607.05544, 2016) and O 1s at 539.9 eV in H₂O (as given in Huang, J. Chem. Theory Comput., 20, 7990, 2024). A shift uses no measured value. The valence edge of Si₀.₇₅Ge₀.₂₅ is its bulk's, at the layer's middle in the clean stack, in each functional's own bands, and a crystal's includes spin–orbit coupling. Its distance from this cell's last filled level is our DFT code's, with r²SCAN's for PBEsol. A measurement from the Fermi level is higher by that level's height over the edge. An IAO charge is an atom's charge in our DFT code's intrinsic atomic orbitals, in HSE06, without the hole. Atoms keep their numbers in the clean stack. A depth counts from the plane that divides two layers, which an interface's own atoms can lie on either side of. Both interfaces are strained Si₀.₇₅Ge₀.₂₅(001) under SiO₂. Added atoms follow the last. A change is an atom's binding energy with the defect, less its own in the clean stack. Places in Å count from the defect's centre, with z across the layers. A size check is what a cell of twice the area, relaxed again, would add to a line's initial-state part, going by the potential at that atom in our DFT code's HSE06. The values don't include it.", "mean_lines_of_the_clean_stack": [{"line": "Si 2p", "layer": "Si₀.₇₅Ge₀.₂₅", "inner_atoms": 56, "of_which_a_hole_counts_in_the_mean": 1, "shift_eV": "the zero", "Si 2p binding energy from the valence edge of Si₀.₇₅Ge₀.₂₅, eV": {"HSE06": 99.41, "r²SCAN": 99.53, "PBEsol": 99.84}, "standard_deviation_of_their_initial_state_shifts_in_PBEsol_eV": 0.09, "slope_of_the_layer's_initial_state_shifts_along_z_in_PBEsol_eV_per_nm": -0.04, "part of the line that is screening by the other layers, in the continuum model, eV": 0.02}, {"line": "Ge 2p", "layer": "Si₀.₇₅Ge₀.₂₅", "inner_atoms": 16, "of_which_a_hole_counts_in_the_mean": 1, "shift_eV": "the zero", "Ge 2p binding energy from the valence edge of Si₀.₇₅Ge₀.₂₅, less that of gaseous GeH₄ from the vacuum, eV": {"HSE06": -7.94, "r²SCAN": -7.82, "PBEsol": -7.57}, "standard_deviation_of_their_initial_state_shifts_in_PBEsol_eV": 0.03, "slope_of_the_layer's_initial_state_shifts_along_z_in_PBEsol_eV_per_nm": -0.04, "part of the line that is screening by the other layers, in the continuum model, eV": 0.03}, {"line": "Si 2p", "layer": "amorphous SiO₂", "inner_atoms": 17, "of_which_a_hole_counts_in_the_mean": 3, "shift_eV": {"HSE06": 4.19, "r²SCAN": 4.3, "PBEsol": 3.9}, "Si 2p binding energy from the valence edge of Si₀.₇₅Ge₀.₂₅, eV": {"HSE06": 103.6, "r²SCAN": 103.83, "PBEsol": 103.75}, "standard_deviation_of_their_initial_state_shifts_in_PBEsol_eV": 0.22, "slope_of_the_layer's_initial_state_shifts_along_z_in_PBEsol_eV_per_nm": 0.67, "part of the line that is screening by the other layers, in the continuum model, eV": -0.24}, {"line": "O 1s", "layer": "amorphous SiO₂", "inner_atoms": 28, "of_which_a_hole_counts_in_the_mean": 3, "shift_eV": "the zero", "O 1s binding energy from the valence edge of Si₀.₇₅Ge₀.₂₅, eV": {"HSE06": 532.59, "r²SCAN": 532.88, "PBEsol": 533.03}, "standard_deviation_of_their_initial_state_shifts_in_PBEsol_eV": 0.15, "slope_of_the_layer's_initial_state_shifts_along_z_in_PBEsol_eV_per_nm": 0.67, "part of the line that is screening by the other layers, in the continuum model, eV": -0.24}], "the_same_atoms_in_the_clean_stack": [{"atom": "Si11", "place": "2.0 Å into the Si₀.₇₅Ge₀.₂₅ from interface 2", "bonds_angstrom": {"Si3": 2.351, "Si24": 2.361, "Si19": 2.365, "Si8": 2.382}, "iao_charge": -0.14, "Si 2p shift, eV": {"HSE06": -0.15, "r²SCAN": -0.16, "PBEsol": -0.16}, "parts_of_PBEsol's_shift_eV": {"initial_state": -0.26, "final_state": 0.1}}, {"atom": "Ge25", "place": "4.8 Å into the Si₀.₇₅Ge₀.₂₅ from interface 2", "bonds_angstrom": {"Si22": 2.348, "Si40": 2.365, "Si19": 2.378, "Ge33": 2.41}, "iao_charge": -0.07, "Ge 2p shift, eV": {"HSE06": -0.06, "r²SCAN": -0.06, "PBEsol": -0.06}, "parts_of_PBEsol's_shift_eV": {"initial_state": -0.07, "final_state": 0.01}}, {"atom": "O154", "place": "0.2 Å into the amorphous SiO₂ from interface 2", "bonds_angstrom": {"Si129": 1.611, "Si1": 1.637}, "bond_angles_degrees": [154], "iao_charge": -0.92, "O 1s shift, eV": {"HSE06": -1.03, "r²SCAN": -1.03, "PBEsol": -1.03}, "parts_of_PBEsol's_shift_eV": {"initial_state": -0.09, "final_state": -0.94}}], "with_the_defect": [{"charge": "−1", "net_spin_moment_mu_B": 1, "hirshfeld_spins_in_dft's_HSE06": {"Si1": 0.34, "Si18": 0.1}, "Fermi levels at which our DFT code's HSE06 has it lowest of the charges that stayed at the defect, in eV over the valence edge of Si₀.₇₅Ge₀.₂₅ where that layer comes nearest, in a gap of 0.91 eV": [0.0, 0.91], "place": "3.4 Å into the Si₀.₇₅Ge₀.₂₅ from interface 2", "new_bonds_angstrom": {"Si4–H111": 1.49, "Si10–Si11": 2.35, "Si10–Ge25": 2.38, "Si10–Si28": 2.44}, "broken_bonds_angstrom": {"Si1–H111": 2.17, "Si4–Si10": 3.81, "Si10–Si18": 3.51}, "atoms_with_a_hole": [{"atom": "Si11", "which": "2.4 Å from the defect's centre", "place": "2.0 Å into the Si₀.₇₅Ge₀.₂₅ from interface 2", "bonds_angstrom": {"Si8": 2.347, "Si10": 2.348, "Si24": 2.355, "Si3": 2.368}, "iao_charge": -0.17, "Si 2p shift, eV": {"HSE06": -0.66, "r²SCAN": -0.65, "PBEsol": -0.59}, "parts_of_PBEsol's_shift_eV": {"initial_state": -0.69, "final_state": 0.1}, "change_eV": {"HSE06": -0.51, "r²SCAN": -0.49, "PBEsol": -0.43}, "parts_of_PBEsol's_change_eV": {"initial_state": -0.43, "final_state": 0.0}, "size_check_eV": 0.04}, {"atom": "Ge25", "which": "2.4 Å from the defect's centre", "place": "4.8 Å into the Si₀.₇₅Ge₀.₂₅ from interface 2", "bonds_angstrom": {"Si22": 2.344, "Si40": 2.356, "Si10": 2.383, "Ge33": 2.419}, "iao_charge": -0.08, "Ge 2p shift, eV": {"HSE06": -0.51, "r²SCAN": -0.49, "PBEsol": -0.43}, "parts_of_PBEsol's_shift_eV": {"initial_state": -0.42, "final_state": -0.01}, "change_eV": {"HSE06": -0.45, "r²SCAN": -0.44, "PBEsol": -0.38}, "parts_of_PBEsol's_change_eV": {"initial_state": -0.35, "final_state": -0.03}, "size_check_eV": 0.02}, {"atom": "O154", "which": "3.8 Å from the defect's centre", "place": "0.1 Å into the amorphous SiO₂ from interface 2", "bonds_angstrom": {"Si129": 1.623, "Si1": 1.713}, "bond_angles_degrees": [167], "iao_charge": -0.91, "O 1s shift, eV": {"HSE06": -1.84, "r²SCAN": -1.82, "PBEsol": -1.73}, "parts_of_PBEsol's_shift_eV": {"initial_state": -0.29, "final_state": -1.44}, "change_eV": {"HSE06": -0.81, "r²SCAN": -0.79, "PBEsol": -0.7}, "parts_of_PBEsol's_change_eV": {"initial_state": -0.2, "final_state": -0.5}, "size_check_eV": 0.0}], "near_atoms_angstrom": {"Si10": [-0.1, 0.25, -0.2], "Si28": [1.35, -1.18, 1.14], "Si11": [-1.37, -1.36, -1.35], "Ge25": [-1.42, 1.3, 1.48], "Si1": [0.15, 2.03, -1.93], "H111": [1.85, 0.71, -2.19], "Si18": [2.44, 2.68, -0.24], "Si3": [0.17, -2.51, -2.73], "Ge35": [0.05, -2.6, 2.67], "Si36": [2.65, 0.02, 2.72], "Si20": [2.69, -2.72, -0.12], "O154": [-0.58, 1.63, -3.43], "O205": [1.37, -1.51, -3.26], "Si24": [-2.71, -2.73, 0.02], "Si4": [2.54, -0.43, -2.86], "Si22": [-2.8, 2.68, 0.18], "Ge33": [0.01, 2.78, 2.76]}, "PBEsol's initial-state changes of the near atoms' lines, with no hole, eV": {"Si10 2p": -0.01, "Si28 2p": -0.04, "Si11 2p": -0.43, "Ge25 2p": -0.35, "Si1 2p": 0.35, "Si18 2p": -0.59, "Si3 2p": -0.28, "Ge35 2p": -0.2, "Si36 2p": -0.28, "Si20 2p": -0.21, "O154 1s": -0.2, "O205 1s": -0.27, "Si24 2p": -0.26, "Si4 2p": -0.43, "Si22 2p": -0.3, "Ge33 2p": -0.31}}], "agreement_of_the_functionals_on_the_changes": {"margin": 0.1, "all methods": {"on_each_atom's_sign": {"agree": 3, "disagree": 0}, "on_each_pair's_order": {"agree": 2, "disagree": 0, "too_close_to_tell": 1}}, "r²SCAN against HSE06": {"on_each_atom's_sign": {"agree": 3, "disagree": 0}, "on_each_pair's_order": {"agree": 2, "disagree": 0, "too_close_to_tell": 1}, "mean_difference": 0.0167, "mean_absolute_difference_as_percent_of_the_mean_size": 2.8, "mean_absolute_difference_in_changes_between_atoms_as_percent_of_their_mean_size": 2.8}, "PBEsol against HSE06": {"on_each_atom's_sign": {"agree": 3, "disagree": 0}, "on_each_pair's_order": {"agree": 2, "disagree": 0, "too_close_to_tell": 1}, "mean_difference": 0.0867, "mean_absolute_difference_as_percent_of_the_mean_size": 14.7, "mean_absolute_difference_in_changes_between_atoms_as_percent_of_their_mean_size": 11.1}}, "median minutes for one hole on 32 CPUs, with each functional starting from the last one's orbitals": {"PBEsol": 4.1, "r²SCAN": 5.3, "HSE06": 22.9}, "run_times": ["single points of the ground state in VASP, in PBEsol, then r²SCAN, then HSE06, 2 runs (207 to 208 atoms): 2,430 to 3,765 s each on 32 vCPUs (AMD EPYC).", "single points with a core hole in VASP, in PBEsol, then r²SCAN, then HSE06, 14 runs (207 to 208 atoms): 1,120 to 5,010 s each on 32 vCPUs (AMD EPYC, Intel Xeon)."]}